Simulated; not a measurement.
{"formula": "MgZrN2", "space_group": "R-3m", "property": "point defect", "of": {"defect": "interstitial Zr"}, "method": {"name": "HSE06 supercell at one k-point, with the atoms held where r²SCAN left them after a search in PBEsol, and corrected for its size", "program": "VASP 6.6.1, with our DFT code for the band gap and the permittivities, and pydefect 0.10.1 for the correction"}, "notes": ["Charges from +4 to −2 were calculated, in a supercell of 60 atoms whose images lie 9.6 Å apart. There, at one mean-value k-point, away from Γ, VASP relaxed 22 defect structures with PBEsol, and then, with r²SCAN, the best at each charge that the defect held. A relaxation stops, often at its first step in the second functional, once it is predicted to gain under 4 meV more in the first or 8 meV in the second, and that gain is counted. One that runs out of steps may have up to 50 meV left. The size correction (after Kumagai and Oba) uses a static permittivity of 24 to 62 by axis.", "Where Zr has a partly filled d or f shell, its levels are less sure, since its structures and spins come from semilocal functionals, and a hybrid too can misplace such a shell.", "The remaining notes are on the crystal's structure and ground state.", "The gap in r²SCAN is typically 20 to 30% too narrow, by our tests."], "caution": "Some of these results are doubtful; see the notes after them.", "structure": {"cell": {"a": 3.214, "c": 15.383}, "sites": [["Mg", "3a", 0, 0, 0], ["Zr", "3b", 0, 0, 0.5], ["N", "6c", 0, 0, 0.2461]], "relaxed_in": "r²SCAN", "starting_structure": "a calculated one from the Alexandria database"}, "values": {"host_band_gap_eV": 2.04, "stable_charges": null, "transition_levels": [{"charges": "+3/+2", "above_valence_band_eV": null, "below_conduction_band_eV": null}, {"charges": "+2/+1", "above_valence_band_eV": null, "below_conduction_band_eV": null}, {"charges": "+1/0", "above_valence_band_eV": null, "below_conduction_band_eV": null}]}, "ground_state": {"method": "r²SCAN", "program": "our DFT code", "energy_above_hull_meV_per_atom": 11, "magnetic_order": "none"}, "notes_on_the_results": {"notes": ["VASP then ran HSE06 on two of the defect's structures and on the perfect cell, with the atoms held. Those are the states that were stable in r²SCAN or might become so, with any other spin that lay lowest in PBEsol but that neither of the two could hold, and the hybrid hasn't tested any other charge. The valence-band top is the perfect cell's highest level, moved by r²SCAN's step from its k-point to the true top, and the gap of 2.0 eV is HSE06's by our DFT code.", "As the Fermi level rises through the gap, the defect's charge seems to go from +3 to +2, then +1, then 0. (+3/+2) isn't settled: at a charge of +2, a further electron may well be held like the one before it, but this method can't show by how much. (+2/+1) isn't settled: at a charge of +2, a further electron may well be held like the one before it, but this method can't show by how much. (+1/0) isn't settled: at a charge of +1, a further electron may well be held like the one before it, but this method can't show by how much. It isn't known whether the defect can turn negative.", "Counting from the valence-band top, the study from r²SCAN's energies, in the same gap, has (+3/+2) not settled; (+2/+1) not settled; (+1/0) not settled. Not all of that study's levels are settled.", "At a charge of +3, with one unpaired electron and 52% of the atoms' spin on three Zr, it has 6 N at 2.25 to 2.29 Å, and one Mg atom has moved 3.7 Å away from it.", "At a charge of +3 a carrier has a wide orbital, which in so small a cell gains up to 0.19 eV too much by exchange with itself, so it may be bound that much less.", "These further numbers aren't settled. By HSE06's own states, at +3 and +2, (+3/+2) lies 0.23 eV inside the conduction band. The energy of so spread an electron depends on the cell. At its one k-point, the perfect crystal's lowest empty level lies 1.04 eV above the conduction-band bottom, and the electron gains up to 0.19 eV by exchange with itself.", "Each charge's spin was chosen at a k-point that splits degenerate levels, and in PBEsol unless another came close there, so a higher one may be the true one. Only its likeliest places were calculated, so a lower one may have been missed. At a charge of +3 it has pushed one Mg so far that it may have taken that atom's site, and left that atom as the interstitial. The two may then cost less apart. Only the nearest neighbours are listed, so longer bonds may be left out.", "The remaining notes are on the crystal's structure and ground state.", "The crystal lies 11 meV per atom above another structure of this formula, one from the Materials Project in space group I4_1/amd."], "on_the_method": {"known_error": "This sort of defect wasn't checked systematically, but donors' levels deeper than 0.1 eV were 0.3 eV from measured ones on average, and anion vacancies' 0.5 eV."}}, "run_times": {"this_property": ["Our DFT code, r²SCAN single point (4 atoms, 196 k-points): 5 s on 4 vCPUs (AMD EPYC).", "Our DFT code, HSE06 single point with band energies (4 atoms, 432 k-points, bands at 2 k-points): 21 s on 16 vCPUs (AMD EPYC).", "Our DFT code, r²SCAN single point with band energies (4 atoms, 500 k-points, bands at 4 k-points): 5 s on 4 vCPUs (AMD EPYC).", "Our DFT code, r²SCAN DFPT Γ-point phonons, permittivity and Born charges with their ground state (4 atoms, 338 k-points, further k-points of its own for the field's response): 26 s on 4 vCPUs (AMD EPYC).", "pydefect, finite-size charge corrections, 29 runs: 2 to 4 s each on 4 vCPUs, summing to 67 s.", "Its runs, timed or not, include those on the perfect crystal, and the semilocal search for the defect's structures."]}}